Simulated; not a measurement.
{"series": "A film of wurtzite Al₀.₆₇Sc₀.₃₃N (0001), 8 cation planes thick, at the polar bulk's lattice, between Mo(110) electrodes", "what_changes": "the amount of N at the top face", "about": "These values are gathered from the members' own records, and the series may have further members that aren't given here. A pair of members is compared in the methods that have both. The methods disagree on it if two put it in opposite orders, each by more than any stated margin, and it's otherwise too close to tell if one is within that margin. Signs are counted likewise. A percentage is null where the mean size is within the margin. Agreement between methods doesn't show that they're right.", "quantities": [{"quantity": "the electron barrier at the top electrode, with the polarisation pointing towards it, with HSE06's band edges, in eV", "methods_and_checks": ["Each is a shorted, periodic stack at 0 K, relaxed in r²SCAN+rVV10 in VASP from one domain, with interfaces that the learned potential PET-MAD proposed. The other methods are single points on that structure. The electrodes are strained onto the film, by amounts and in cells that can differ between members. An alloy is one ordered arrangement. A stack with an electrode of pure Fe, Co or Ni has collinear spin, and any other has no spin, even if it's magnetic. A barrier is the distance from the Fermi level to the film's band edge, extrapolated to its outermost cations along the straight line of the electrostatic potential at its middle's atoms, whose slope is the field. In a polar (001) fluorite that line is fitted with a tail from each face, which falls to 31% a plane, so its field is the one that the middle would have without the faces' distortions. The values with HSE06's edges are r²SCAN+rVV10's, moved by HSE06's shift of the edge in the film's bulk, so for one bulk their changes are r²SCAN+rVV10's own. These ideal interfaces miss our marks against measured ones, which are rough, oxidised and full of defects. Our 52 barriers with HSE06's edges are a mean of 0.6 eV (28%) off, counting three that we couldn't calculate as wholly wrong, and their changes between electrodes 0.47 eV (94%), with 71% of signs right. In GaN the Fermi level always came out too near the valence band, by up to 1.2 eV. In our own tests, HSE06 in the whole stack differed from its edges alone by a mean of 0.15 eV, and by up to 0.7 (25%). An electrode twice as thick moved two stacks' barriers by up to 0.07 eV (3%), and Quantum ESPRESSO matched VASP's PBEsol barriers to a mean of 0.01 eV (under 1%). Faces of nearly the same energy can have very different barriers, and the search can miss a lower one. Between HfO₂, Hf₀.₅Zr₀.₅O₂ and ZrO₂ on one electrode, beyond the usual shift between those films, 30% of the barriers differed by over 0.25 eV (14% of their mean), and the worst by 2.5 eV, which can reverse the change on switching. So such a difference may come from the face that was found, and not from the film or electrode."], "members": [{"member": "1/3 N removed for each outermost cation", "HSE06's edges on r²SCAN+rVV10's line-up": 1.36}, {"member": "no change", "HSE06's edges on r²SCAN+rVV10's line-up": 1.77}, {"member": "1/3 N added for each outermost cation", "note": "It has doubts on a distorted electrode.", "HSE06's edges on r²SCAN+rVV10's line-up": 1.91}, {"member": "2/3 N added for each outermost cation", "note": "It has doubts on a distorted electrode.", "HSE06's edges on r²SCAN+rVV10's line-up": 1.98}, {"member": "1 N added for each outermost cation", "note": "It has doubts on a distorted electrode.", "HSE06's edges on r²SCAN+rVV10's line-up": 2.39}]}, {"quantity": "the electron barrier at the top electrode, with the polarisation pointing towards it, in eV", "methods_and_checks": ["Each is a shorted, periodic stack at 0 K, relaxed in r²SCAN+rVV10 in VASP from one domain, with interfaces that the learned potential PET-MAD proposed. The other methods are single points on that structure. The electrodes are strained onto the film, by amounts and in cells that can differ between members. An alloy is one ordered arrangement. A stack with an electrode of pure Fe, Co or Ni has collinear spin, and any other has no spin, even if it's magnetic. A barrier is the distance from the Fermi level to the film's band edge, extrapolated to its outermost cations along the straight line of the electrostatic potential at its middle's atoms, whose slope is the field. In a polar (001) fluorite that line is fitted with a tail from each face, which falls to 31% a plane, so its field is the one that the middle would have without the faces' distortions. These ideal interfaces miss our marks against measured ones, which are rough, oxidised and full of defects. Our 52 barriers with HSE06's edges are a mean of 0.6 eV (28%) off, counting three that we couldn't calculate as wholly wrong, and their changes between electrodes 0.47 eV (94%), with 71% of signs right. In GaN the Fermi level always came out too near the valence band, by up to 1.2 eV. In our own tests, HSE06 in the whole stack differed from its edges alone by a mean of 0.15 eV, and by up to 0.7 (25%). An electrode twice as thick moved two stacks' barriers by up to 0.07 eV (3%), and Quantum ESPRESSO matched VASP's PBEsol barriers to a mean of 0.01 eV (under 1%). Faces of nearly the same energy can have very different barriers, and the search can miss a lower one. Between HfO₂, Hf₀.₅Zr₀.₅O₂ and ZrO₂ on one electrode, beyond the usual shift between those films, 30% of the barriers differed by over 0.25 eV (14% of their mean), and the worst by 2.5 eV, which can reverse the change on switching. So such a difference may come from the face that was found, and not from the film or electrode."], "members": [{"member": "1/3 N removed for each outermost cation", "r²SCAN+rVV10": 1.02, "PBEsol": 0.79, "LDA": 0.74, "RPBE": 0.9, "TASK": 1.33}, {"member": "no change", "r²SCAN+rVV10": 1.43, "PBEsol": 1.17, "LDA": 1.11, "RPBE": 1.27, "TASK": 1.78}, {"member": "1/3 N added for each outermost cation", "note": "It has doubts on a distorted electrode.", "r²SCAN+rVV10": 1.58, "PBEsol": 1.3, "LDA": 1.25, "RPBE": 1.41, "TASK": 1.94}, {"member": "2/3 N added for each outermost cation", "note": "It has doubts on a distorted electrode.", "r²SCAN+rVV10": 1.64, "PBEsol": 1.36, "LDA": 1.31, "RPBE": 1.46, "TASK": 2.02}, {"member": "1 N added for each outermost cation", "note": "It has doubts on a distorted electrode.", "r²SCAN+rVV10": 2.06, "PBEsol": 1.75, "LDA": 1.72, "RPBE": 1.85, "TASK": 2.51}], "agreement": {"margin": 0.05, "all methods": {"on_each_member's_sign": {"agree": 5, "disagree": 0}, "on_each_pair's_order": {"agree": 9, "disagree": 0}}, "PBEsol against r²SCAN+rVV10": {"on_each_member's_sign": {"agree": 5, "disagree": 0}, "on_each_pair's_order": {"agree": 10, "disagree": 0}, "mean_difference": -0.272, "mean_absolute_difference_as_percent_of_the_mean_size": 17.6, "mean_absolute_difference_in_changes_between_members_as_percent_of_their_mean_size": 7.9}, "LDA against r²SCAN+rVV10": {"on_each_member's_sign": {"agree": 5, "disagree": 0}, "on_each_pair's_order": {"agree": 10, "disagree": 0}, "mean_difference": -0.32, "mean_absolute_difference_as_percent_of_the_mean_size": 20.7, "mean_absolute_difference_in_changes_between_members_as_percent_of_their_mean_size": 5.7}, "RPBE against r²SCAN+rVV10": {"on_each_member's_sign": {"agree": 5, "disagree": 0}, "on_each_pair's_order": {"agree": 9, "disagree": 0}, "mean_difference": -0.168, "mean_absolute_difference_as_percent_of_the_mean_size": 10.9, "mean_absolute_difference_in_changes_between_members_as_percent_of_their_mean_size": 8.7}, "TASK against r²SCAN+rVV10": {"on_each_member's_sign": {"agree": 5, "disagree": 0}, "on_each_pair's_order": {"agree": 10, "disagree": 0}, "mean_difference": 0.37, "mean_absolute_difference_as_percent_of_the_mean_size": 23.9, "mean_absolute_difference_in_changes_between_members_as_percent_of_their_mean_size": 13.5}}}, {"quantity": "the electron barrier at the top electrode, with the polarisation pointing away from it, with HSE06's band edges, in eV", "methods_and_checks": ["Each is a shorted, periodic stack at 0 K, relaxed in r²SCAN+rVV10 in VASP from one domain, with interfaces that the learned potential PET-MAD proposed. The other methods are single points on that structure. The electrodes are strained onto the film, by amounts and in cells that can differ between members. An alloy is one ordered arrangement. A stack with an electrode of pure Fe, Co or Ni has collinear spin, and any other has no spin, even if it's magnetic. A barrier is the distance from the Fermi level to the film's band edge, extrapolated to its outermost cations along the straight line of the electrostatic potential at its middle's atoms, whose slope is the field. In a polar (001) fluorite that line is fitted with a tail from each face, which falls to 31% a plane, so its field is the one that the middle would have without the faces' distortions. The values with HSE06's edges are r²SCAN+rVV10's, moved by HSE06's shift of the edge in the film's bulk, so for one bulk their changes are r²SCAN+rVV10's own. These ideal interfaces miss our marks against measured ones, which are rough, oxidised and full of defects. Our 52 barriers with HSE06's edges are a mean of 0.6 eV (28%) off, counting three that we couldn't calculate as wholly wrong, and their changes between electrodes 0.47 eV (94%), with 71% of signs right. In GaN the Fermi level always came out too near the valence band, by up to 1.2 eV. In our own tests, HSE06 in the whole stack differed from its edges alone by a mean of 0.15 eV, and by up to 0.7 (25%). An electrode twice as thick moved two stacks' barriers by up to 0.07 eV (3%), and Quantum ESPRESSO matched VASP's PBEsol barriers to a mean of 0.01 eV (under 1%). Faces of nearly the same energy can have very different barriers, and the search can miss a lower one. Between HfO₂, Hf₀.₅Zr₀.₅O₂ and ZrO₂ on one electrode, beyond the usual shift between those films, 30% of the barriers differed by over 0.25 eV (14% of their mean), and the worst by 2.5 eV, which can reverse the change on switching. So such a difference may come from the face that was found, and not from the film or electrode."], "members": [{"member": "1/3 N removed for each outermost cation", "HSE06's edges on r²SCAN+rVV10's line-up": 1.18}, {"member": "no change", "HSE06's edges on r²SCAN+rVV10's line-up": 1.4}, {"member": "1/3 N added for each outermost cation", "note": "It has doubts on a distorted electrode.", "HSE06's edges on r²SCAN+rVV10's line-up": 1.52}, {"member": "2/3 N added for each outermost cation", "note": "It has doubts on a distorted electrode.", "HSE06's edges on r²SCAN+rVV10's line-up": 2.12}, {"member": "1 N added for each outermost cation", "note": "It has doubts on a distorted electrode.", "HSE06's edges on r²SCAN+rVV10's line-up": 2.47}]}, {"quantity": "the electron barrier at the top electrode, with the polarisation pointing away from it, in eV", "methods_and_checks": ["Each is a shorted, periodic stack at 0 K, relaxed in r²SCAN+rVV10 in VASP from one domain, with interfaces that the learned potential PET-MAD proposed. The other methods are single points on that structure. The electrodes are strained onto the film, by amounts and in cells that can differ between members. An alloy is one ordered arrangement. A stack with an electrode of pure Fe, Co or Ni has collinear spin, and any other has no spin, even if it's magnetic. A barrier is the distance from the Fermi level to the film's band edge, extrapolated to its outermost cations along the straight line of the electrostatic potential at its middle's atoms, whose slope is the field. In a polar (001) fluorite that line is fitted with a tail from each face, which falls to 31% a plane, so its field is the one that the middle would have without the faces' distortions. These ideal interfaces miss our marks against measured ones, which are rough, oxidised and full of defects. Our 52 barriers with HSE06's edges are a mean of 0.6 eV (28%) off, counting three that we couldn't calculate as wholly wrong, and their changes between electrodes 0.47 eV (94%), with 71% of signs right. In GaN the Fermi level always came out too near the valence band, by up to 1.2 eV. In our own tests, HSE06 in the whole stack differed from its edges alone by a mean of 0.15 eV, and by up to 0.7 (25%). An electrode twice as thick moved two stacks' barriers by up to 0.07 eV (3%), and Quantum ESPRESSO matched VASP's PBEsol barriers to a mean of 0.01 eV (under 1%). Faces of nearly the same energy can have very different barriers, and the search can miss a lower one. Between HfO₂, Hf₀.₅Zr₀.₅O₂ and ZrO₂ on one electrode, beyond the usual shift between those films, 30% of the barriers differed by over 0.25 eV (14% of their mean), and the worst by 2.5 eV, which can reverse the change on switching. So such a difference may come from the face that was found, and not from the film or electrode."], "members": [{"member": "1/3 N removed for each outermost cation", "r²SCAN+rVV10": 0.84, "PBEsol": 0.62, "LDA": 0.58, "RPBE": 0.72, "TASK": 1.12}, {"member": "no change", "r²SCAN+rVV10": 1.06, "PBEsol": 0.82, "LDA": 0.79, "RPBE": 0.92, "TASK": 1.39}, {"member": "1/3 N added for each outermost cation", "note": "It has doubts on a distorted electrode.", "r²SCAN+rVV10": 1.18, "PBEsol": 0.93, "LDA": 0.89, "RPBE": 1.03, "TASK": 1.54}, {"member": "2/3 N added for each outermost cation", "note": "It has doubts on a distorted electrode.", "r²SCAN+rVV10": 1.78, "PBEsol": 1.47, "LDA": 1.43, "RPBE": 1.59, "TASK": 2.22}, {"member": "1 N added for each outermost cation", "note": "It has doubts on a distorted electrode.", "r²SCAN+rVV10": 2.13, "PBEsol": 1.8, "LDA": 1.76, "RPBE": 1.92, "TASK": 2.61}], "agreement": {"margin": 0.05, "all methods": {"on_each_member's_sign": {"agree": 5, "disagree": 0}, "on_each_pair's_order": {"agree": 10, "disagree": 0}}, "PBEsol against r²SCAN+rVV10": {"on_each_member's_sign": {"agree": 5, "disagree": 0}, "on_each_pair's_order": {"agree": 10, "disagree": 0}, "mean_difference": -0.27, "mean_absolute_difference_as_percent_of_the_mean_size": 19.3, "mean_absolute_difference_in_changes_between_members_as_percent_of_their_mean_size": 8.8}, "LDA against r²SCAN+rVV10": {"on_each_member's_sign": {"agree": 5, "disagree": 0}, "on_each_pair's_order": {"agree": 10, "disagree": 0}, "mean_difference": -0.308, "mean_absolute_difference_as_percent_of_the_mean_size": 22.0, "mean_absolute_difference_in_changes_between_members_as_percent_of_their_mean_size": 9.1}, "RPBE against r²SCAN+rVV10": {"on_each_member's_sign": {"agree": 5, "disagree": 0}, "on_each_pair's_order": {"agree": 10, "disagree": 0}, "mean_difference": -0.162, "mean_absolute_difference_as_percent_of_the_mean_size": 11.6, "mean_absolute_difference_in_changes_between_members_as_percent_of_their_mean_size": 7.0}, "TASK against r²SCAN+rVV10": {"on_each_member's_sign": {"agree": 5, "disagree": 0}, "on_each_pair's_order": {"agree": 10, "disagree": 0}, "mean_difference": 0.378, "mean_absolute_difference_as_percent_of_the_mean_size": 27.0, "mean_absolute_difference_in_changes_between_members_as_percent_of_their_mean_size": 15.5}}}, {"quantity": "the upward polarisation in the film's middle, as a share of the bulk's at the same strain, after relaxing from the upward state", "methods_and_checks": ["Each is a shorted, periodic stack at 0 K, relaxed in r²SCAN+rVV10 in VASP from one domain, with interfaces that the learned potential PET-MAD proposed. The other methods are single points on that structure. The electrodes are strained onto the film, by amounts and in cells that can differ between members. An alloy is one ordered arrangement. A stack with an electrode of pure Fe, Co or Ni has collinear spin, and any other has no spin, even if it's magnetic. The barriers' changes on switching also miss our mark. Eight are a mean of 0.7 eV (130%) from measured ones, which is worse than guessing no change. SrRuO₃'s screening length on BaTiO₃ is 2.1 and 3.4 times two measured ones. An electrode twice as thick moved two stacks' changes by 0.05 eV (14 and 10%). Faces of nearly the same energy can have very different barriers, and the search can miss a lower one. Between HfO₂, Hf₀.₅Zr₀.₅O₂ and ZrO₂ on one electrode, beyond the usual shift between those films, 30% of the barriers differed by over 0.25 eV (14% of their mean), and the worst by 2.5 eV, which can reverse the change on switching. So such a difference may come from the face that was found, and not from the film or electrode."], "members": [{"member": "1/3 N removed for each outermost cation", "r²SCAN+rVV10": 1.01}, {"member": "no change", "r²SCAN+rVV10": 1.03}, {"member": "1/3 N added for each outermost cation", "note": "It has doubts on a distorted electrode.", "r²SCAN+rVV10": 1.03}, {"member": "2/3 N added for each outermost cation", "note": "It has doubts on a distorted electrode.", "r²SCAN+rVV10": 1.03}, {"member": "1 N added for each outermost cation", "note": "It has doubts on a distorted electrode.", "r²SCAN+rVV10": 1.05}]}, {"quantity": "the downward polarisation in the film's middle, as a share of the bulk's at the same strain, after relaxing from the downward state", "methods_and_checks": ["Each is a shorted, periodic stack at 0 K, relaxed in r²SCAN+rVV10 in VASP from one domain, with interfaces that the learned potential PET-MAD proposed. The other methods are single points on that structure. The electrodes are strained onto the film, by amounts and in cells that can differ between members. An alloy is one ordered arrangement. A stack with an electrode of pure Fe, Co or Ni has collinear spin, and any other has no spin, even if it's magnetic. The barriers' changes on switching also miss our mark. Eight are a mean of 0.7 eV (130%) from measured ones, which is worse than guessing no change. SrRuO₃'s screening length on BaTiO₃ is 2.1 and 3.4 times two measured ones. An electrode twice as thick moved two stacks' changes by 0.05 eV (14 and 10%). Faces of nearly the same energy can have very different barriers, and the search can miss a lower one. Between HfO₂, Hf₀.₅Zr₀.₅O₂ and ZrO₂ on one electrode, beyond the usual shift between those films, 30% of the barriers differed by over 0.25 eV (14% of their mean), and the worst by 2.5 eV, which can reverse the change on switching. So such a difference may come from the face that was found, and not from the film or electrode."], "members": [{"member": "1/3 N removed for each outermost cation", "r²SCAN+rVV10": 1.03}, {"member": "1/3 N added for each outermost cation", "note": "It has doubts on a distorted electrode.", "r²SCAN+rVV10": 1.02}, {"member": "2/3 N added for each outermost cation", "note": "It has doubts on a distorted electrode.", "r²SCAN+rVV10": 0.98}, {"member": "1 N added for each outermost cation", "note": "It has doubts on a distorted electrode.", "r²SCAN+rVV10": 0.96}]}, {"quantity": "the top electrode's electron barrier with the polarisation pointing away from it, less that with it pointing towards it, in eV", "methods_and_checks": ["Each is a shorted, periodic stack at 0 K, relaxed in r²SCAN+rVV10 in VASP from one domain, with interfaces that the learned potential PET-MAD proposed. The other methods are single points on that structure. The electrodes are strained onto the film, by amounts and in cells that can differ between members. An alloy is one ordered arrangement. A stack with an electrode of pure Fe, Co or Ni has collinear spin, and any other has no spin, even if it's magnetic. A barrier is the distance from the Fermi level to the film's band edge, extrapolated to its outermost cations along the straight line of the electrostatic potential at its middle's atoms, whose slope is the field. In a polar (001) fluorite that line is fitted with a tail from each face, which falls to 31% a plane, so its field is the one that the middle would have without the faces' distortions. A cubic electrode on a perovskite starts from one registry in both polarities, and otherwise each polarity has its own lowest interfaces. A change in their bonding can outweigh the imperfect screening, and reverse the sign. The barriers' changes on switching also miss our mark. Eight are a mean of 0.7 eV (130%) from measured ones, which is worse than guessing no change. SrRuO₃'s screening length on BaTiO₃ is 2.1 and 3.4 times two measured ones. An electrode twice as thick moved two stacks' changes by 0.05 eV (14 and 10%). Faces of nearly the same energy can have very different barriers, and the search can miss a lower one. Between HfO₂, Hf₀.₅Zr₀.₅O₂ and ZrO₂ on one electrode, beyond the usual shift between those films, 30% of the barriers differed by over 0.25 eV (14% of their mean), and the worst by 2.5 eV, which can reverse the change on switching. So such a difference may come from the face that was found, and not from the film or electrode."], "members": [{"member": "1/3 N removed for each outermost cation"}, {"member": "no change", "r²SCAN+rVV10": -0.37, "PBEsol": -0.34, "LDA": -0.32, "RPBE": -0.35, "TASK": -0.4}, {"member": "1/3 N added for each outermost cation", "note": "It has doubts on a distorted electrode.", "r²SCAN+rVV10": -0.39, "LDA": -0.36, "TASK": -0.4}, {"member": "2/3 N added for each outermost cation", "note": "It has doubts on a distorted electrode.", "r²SCAN+rVV10": 0.14, "PBEsol": 0.11, "LDA": 0.12, "RPBE": 0.13, "TASK": 0.21}, {"member": "1 N added for each outermost cation", "note": "It has doubts on a distorted electrode.", "r²SCAN+rVV10": 0.07, "PBEsol": 0.05, "LDA": 0.04, "RPBE": 0.07, "TASK": 0.1}]}, {"quantity": "the top electrode's effective screening length, in Å", "methods_and_checks": ["Each is a shorted, periodic stack at 0 K, relaxed in r²SCAN+rVV10 in VASP from one domain, with interfaces that the learned potential PET-MAD proposed. The other methods are single points on that structure. The electrodes are strained onto the film, by amounts and in cells that can differ between members. An alloy is one ordered arrangement. A stack with an electrode of pure Fe, Co or Ni has collinear spin, and any other has no spin, even if it's magnetic. A barrier is the distance from the Fermi level to the film's band edge, extrapolated to its outermost cations along the straight line of the electrostatic potential at its middle's atoms, whose slope is the field. In a polar (001) fluorite that line is fitted with a tail from each face, which falls to 31% a plane, so its field is the one that the middle would have without the faces' distortions. The effective screening length is ε₀ times the barrier's change on switching, over the displacement field's. A cubic electrode on a perovskite starts from one registry in both polarities, and otherwise each polarity has its own lowest interfaces. A change in their bonding can outweigh the imperfect screening, and reverse the sign. The barriers' changes on switching also miss our mark. Eight are a mean of 0.7 eV (130%) from measured ones, which is worse than guessing no change. SrRuO₃'s screening length on BaTiO₃ is 2.1 and 3.4 times two measured ones. An electrode twice as thick moved two stacks' changes by 0.05 eV (14 and 10%). Faces of nearly the same energy can have very different barriers, and the search can miss a lower one. Between HfO₂, Hf₀.₅Zr₀.₅O₂ and ZrO₂ on one electrode, beyond the usual shift between those films, 30% of the barriers differed by over 0.25 eV (14% of their mean), and the worst by 2.5 eV, which can reverse the change on switching. So such a difference may come from the face that was found, and not from the film or electrode."], "members": [{"member": "1/3 N removed for each outermost cation"}, {"member": "no change", "r²SCAN+rVV10": -0.015}, {"member": "1/3 N added for each outermost cation", "note": "It has doubts on a distorted electrode.", "r²SCAN+rVV10": -0.016}, {"member": "2/3 N added for each outermost cation", "note": "It has doubts on a distorted electrode.", "r²SCAN+rVV10": 0.006}, {"member": "1 N added for each outermost cation", "note": "It has doubts on a distorted electrode.", "r²SCAN+rVV10": 0.003}]}, {"quantity": "the built-in voltage, as the top's electron barrier less the bottom's at no displacement field, in V", "methods_and_checks": ["Each is a shorted, periodic stack at 0 K, relaxed in r²SCAN+rVV10 in VASP from one domain, with interfaces that the learned potential PET-MAD proposed. The other methods are single points on that structure. The electrodes are strained onto the film, by amounts and in cells that can differ between members. An alloy is one ordered arrangement. A stack with an electrode of pure Fe, Co or Ni has collinear spin, and any other has no spin, even if it's magnetic. A barrier is the distance from the Fermi level to the film's band edge, extrapolated to its outermost cations along the straight line of the electrostatic potential at its middle's atoms, whose slope is the field. In a polar (001) fluorite that line is fitted with a tail from each face, which falls to 31% a plane, so its field is the one that the middle would have without the faces' distortions. The four built-in voltages that we checked against measurements were a mean of 1.3 V (about 190%) off, and two had the wrong sign. Faces of nearly the same energy can have very different barriers, and the search can miss a lower one. Between HfO₂, Hf₀.₅Zr₀.₅O₂ and ZrO₂ on one electrode, beyond the usual shift between those films, 30% of the barriers differed by over 0.25 eV (14% of their mean), and the worst by 2.5 eV, which can reverse the change on switching. So such a difference may come from the face that was found, and not from the film or electrode."], "members": [{"member": "1/3 N removed for each outermost cation"}, {"member": "1/3 N added for each outermost cation", "note": "It has doubts on a distorted electrode.", "r²SCAN+rVV10": 0.14, "PBEsol": 0.13, "LDA": 0.13, "RPBE": 0.13}, {"member": "2/3 N added for each outermost cation", "note": "It has doubts on a distorted electrode.", "r²SCAN+rVV10": 0.49, "PBEsol": 0.45, "LDA": 0.45, "RPBE": 0.46, "TASK": 0.55}, {"member": "1 N added for each outermost cation", "note": "It has doubts on a distorted electrode.", "r²SCAN+rVV10": 0.87, "PBEsol": 0.81, "LDA": 0.81, "RPBE": 0.81, "TASK": 0.98}]}, {"quantity": "the energy polarised upwards less downwards, in J/m²", "methods_and_checks": ["Each is a shorted, periodic stack at 0 K, relaxed in r²SCAN+rVV10 in VASP from one domain, with interfaces that the learned potential PET-MAD proposed. The other methods are single points on that structure. The electrodes are strained onto the film, by amounts and in cells that can differ between members. An alloy is one ordered arrangement. A stack with an electrode of pure Fe, Co or Ni has collinear spin, and any other has no spin, even if it's magnetic. These energies have no measured values to be checked against. Faces of nearly the same energy can have very different barriers, and the search can miss a lower one. Between HfO₂, Hf₀.₅Zr₀.₅O₂ and ZrO₂ on one electrode, beyond the usual shift between those films, 30% of the barriers differed by over 0.25 eV (14% of their mean), and the worst by 2.5 eV, which can reverse the change on switching. So such a difference may come from the face that was found, and not from the film or electrode."], "members": [{"member": "1/3 N removed for each outermost cation", "r²SCAN+rVV10": 0.44, "LDA": 0.37, "RPBE": 0.44}, {"member": "1/3 N added for each outermost cation", "note": "It has doubts on a distorted electrode.", "r²SCAN+rVV10": -0.71, "PBEsol": -0.51, "LDA": -0.44, "RPBE": -0.77}, {"member": "2/3 N added for each outermost cation", "note": "It has doubts on a distorted electrode.", "r²SCAN+rVV10": -1.53, "PBEsol": -1.37, "LDA": -1.35, "RPBE": -1.43}, {"member": "1 N added for each outermost cation", "note": "It has doubts on a distorted electrode.", "r²SCAN+rVV10": -1.93, "PBEsol": -1.82, "LDA": -1.8, "RPBE": -1.78}]}, {"quantity": "the energy of the change, with the film polarised upwards, in eV for each atom or OH added, removed or replaced, against the gases' molecules", "methods_and_checks": ["Each is a shorted, periodic stack at 0 K, relaxed in r²SCAN+rVV10 in VASP from one domain, with interfaces that the learned potential PET-MAD proposed. The other methods are single points on that structure. The electrodes are strained onto the film, by amounts and in cells that can differ between members. An alloy is one ordered arrangement. A stack with an electrode of pure Fe, Co or Ni has collinear spin, and any other has no spin, even if it's magnetic. These energies have no measured values to be checked against. Faces of nearly the same energy can have very different barriers, and the search can miss a lower one. Between HfO₂, Hf₀.₅Zr₀.₅O₂ and ZrO₂ on one electrode, beyond the usual shift between those films, 30% of the barriers differed by over 0.25 eV (14% of their mean), and the worst by 2.5 eV, which can reverse the change on switching. So such a difference may come from the face that was found, and not from the film or electrode."], "members": [{"member": "1/3 N removed for each outermost cation", "r²SCAN+rVV10": 3.09, "PBEsol": 2.67, "LDA": 3.08, "RPBE": 2.22}, {"member": "1/3 N added for each outermost cation", "note": "It has doubts on a distorted electrode.", "r²SCAN+rVV10": -2.19, "PBEsol": -2.0, "LDA": -2.36, "RPBE": -1.49}, {"member": "2/3 N added for each outermost cation", "note": "It has doubts on a distorted electrode.", "r²SCAN+rVV10": -2.04, "PBEsol": -1.88, "LDA": -2.25, "RPBE": -1.34}, {"member": "1 N added for each outermost cation", "note": "It has doubts on a distorted electrode.", "r²SCAN+rVV10": -1.85, "PBEsol": -1.76, "LDA": -2.14, "RPBE": -1.16}], "agreement": {"margin": 0.05, "all methods": {"on_each_member's_sign": {"agree": 4, "disagree": 0}, "on_each_pair's_order": {"agree": 6, "disagree": 0}}, "PBEsol against r²SCAN+rVV10": {"on_each_member's_sign": {"agree": 4, "disagree": 0}, "on_each_pair's_order": {"agree": 6, "disagree": 0}, "mean_difference": 0.005, "mean_absolute_difference_as_percent_of_the_mean_size": 9.4, "mean_absolute_difference_in_changes_between_members_as_percent_of_their_mean_size": 11.9}, "LDA against r²SCAN+rVV10": {"on_each_member's_sign": {"agree": 4, "disagree": 0}, "on_each_pair's_order": {"agree": 6, "disagree": 0}, "mean_absolute_difference_as_percent_of_the_mean_size": 7.4, "mean_absolute_difference_in_changes_between_members_as_percent_of_their_mean_size": 5.5}, "RPBE against r²SCAN+rVV10": {"on_each_member's_sign": {"agree": 4, "disagree": 0}, "on_each_pair's_order": {"agree": 6, "disagree": 0}, "mean_difference": 0.305, "mean_absolute_difference_as_percent_of_the_mean_size": 32.3, "mean_absolute_difference_in_changes_between_members_as_percent_of_their_mean_size": 29.4}}}, {"quantity": "the energy of the change, with the film polarised downwards, in eV for each atom or OH added, removed or replaced, against the gases' molecules", "methods_and_checks": ["Each is a shorted, periodic stack at 0 K, relaxed in r²SCAN+rVV10 in VASP from one domain, with interfaces that the learned potential PET-MAD proposed. The other methods are single points on that structure. The electrodes are strained onto the film, by amounts and in cells that can differ between members. An alloy is one ordered arrangement. A stack with an electrode of pure Fe, Co or Ni has collinear spin, and any other has no spin, even if it's magnetic. These energies have no measured values to be checked against. Faces of nearly the same energy can have very different barriers, and the search can miss a lower one. Between HfO₂, Hf₀.₅Zr₀.₅O₂ and ZrO₂ on one electrode, beyond the usual shift between those films, 30% of the barriers differed by over 0.25 eV (14% of their mean), and the worst by 2.5 eV, which can reverse the change on switching. So such a difference may come from the face that was found, and not from the film or electrode."], "members": [{"member": "1/3 N removed for each outermost cation", "r²SCAN+rVV10": 2.32, "PBEsol": 2.02, "LDA": 2.44, "RPBE": 1.46}, {"member": "1/3 N added for each outermost cation", "note": "It has doubts on a distorted electrode.", "r²SCAN+rVV10": -0.96, "PBEsol": -1.12, "LDA": -1.6}, {"member": "2/3 N added for each outermost cation", "note": "It has doubts on a distorted electrode.", "r²SCAN+rVV10": -0.72, "PBEsol": -0.7, "LDA": -1.09, "RPBE": -0.11}, {"member": "1 N added for each outermost cation", "note": "It has doubts on a distorted electrode.", "r²SCAN+rVV10": -0.74, "PBEsol": -0.71, "LDA": -1.1, "RPBE": -0.13}]}]}